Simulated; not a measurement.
{"material": "A free film of polar orthorhombic (Pca2₁) Hf0.5Zr0.5O2 with (001) faces, 6 layers of cations thick, at its crystal's own lattice, with 2 × (NH3 taken up) on each face of the cell", "series": ["A free film of polar orthorhombic (Pca2₁) Hf0.5Zr0.5O2 with (001) faces, 6 layers of cations thick, at its crystal's own lattice, with both faces ended alike. What changes is the ending.", "A free film of a compound in the phase polar orthorhombic (Pca2₁) with (001) faces, 6 layers of cations thick, at its crystal's own lattice, with 2 × (NH3 taken up) on each face of the cell. What changes is the compound.", "A free film of Hf0.5Zr0.5O2 with faces that come from the fluorite cube's {100}, 6 layers of cations thick, at its crystal's own lattice, with 2 × (NH3 taken up) on each face of the cell. What changes is the phase and its face.", "A free film of polar orthorhombic (Pca2₁) Hf0.5Zr0.5O2 with (001) faces, 6 layers of cations thick, at its crystal's own lattice, with n × (NH3 taken up) on each face of the cell. What changes is the number n."], "method": "Plane-wave PAW DFT in VASP 6.6.1, with static nuclei and a 600 eV cutoff, on a neutral periodic film of Zr6Hf6O24H12N4 with 14 Å of vacuum and a dipole correction. It was cut from the crystal's r²SCAN+rVV10 structure (indexed on a cell of 5.249, 5.038 and 5.061 Å at 90.0°, 90.0° and 90.0°), with a face of 5.038 × 5.249 Å at 90.0°. Hf and Zr fill alternate planes, which cross the film. Energies are on a 2×2 k-mesh that is shifted off Γ. Levels are on a 2×2 one with Γ, which can miss a band's edge, and so are HSE06's energies, as differences from r²SCAN+rVV10's. One-shot HSE06 is HSE06's energy and levels on r²SCAN+rVV10's orbitals, without self-consistency. There is no vibrational energy, substrate or electrode. The learned potential PET-MAD, with an electrostatic term of ours, relaxed 1285 arrangements of a face on 1 cut of the crystal, with the inside held, and then 76 whole films. It also relaxed 1 start made from the forms that like films take at another thickness or strain, in a smaller cell or in a like compound, or from its own with Hf and Zr exchanged. This film comes from such a start. With steps from PET-MAD, r²SCAN+rVV10 relaxed 8 structures, and this is the lowest. The others ended +0.44, +0.44, +0.49, +0.49, +0.75, +0.78 and +0.80 eV from it. One that only DFT keeps may have little or no barrier against leaving its phase. No larger cell was searched, and no other phase unless this film or a like one fell into it. Every atom was free, with no symmetry. The other functionals' values are single points on that structure and on its crystal's. By our own marks, a film keeps its phase if at most a twentieth of its middle layers' bonds break, as few are new, and as vectors they lie within 0.35 Å of the crystal's on average. A bond that moves by over 1.2 Å counts as broken.", "known_errors": ["r²SCAN+rVV10's adsorption energies of water, with no vibrations, against 10 heats measured on oxides' powders: 39% off on average (our mark is 25%), and 10 are too large in size; the changes between them are 59% off (mark 50%), and 26 of 33 go the right way. This missed our marks.", "r²SCAN+rVV10's adsorption energies of water and ammonia, with no vibrations, against 6 from thermal desorption off single faces of TiO2 and MgO: 24% off on average (our mark is 25%), and 5 are too large in size; the changes between them are 40% off (mark 50%), and 6 of 6 go the right way. This met our marks.", "r²SCAN+rVV10's surface energies with water, against 7 measured on powders: 62% off on average (our mark is 25%), and 0 are too large in size; the changes between them are 92% off (mark 50%), and 13 of 17 go the right way. This missed our marks.", "The crystals' ionisation energies in HSE06, one-shot or self-consistent, against 9 from photoemission on oxides and GaN: 7% off on average (our mark is 10%), and 3 are too large in size; the changes between them are 71% off (mark 50%), and 24 of 27 go the right way. This missed our marks.", "A search with twice the effort, from another seed, found a lower form, by over 0.02 J/m², in 3 of 34 films with an ending or moved ions that keep their phase. The largest gain was 0.09 J/m², or 8% of their mean surface energy.", "The records give the forms so found, but a film with no such start may have missed as much.", "With hydrogen on the faces, the levels depend on which of several nearly tied arrangements is lowest. In 33 of our first 94 watered films with several forms, those within 0.1 eV of each other differed by over 0.5 eV in the vacuum's step, and by up to 1.9 eV, or 30% of an ionisation energy.", "In PBEsol, Quantum ESPRESSO's energies for each area differ from VASP's by 1.1% on average, in 82 of our bare films.", "On average over the 306 of our bare Hf0.5Zr0.5O2 films that had both, one-shot HSE06 differs from self-consistent HSE06 by 0.2% in the energy for each area, +0.05 eV (+0.6%) in the ionisation energy and +0.13 eV (+2.4%) in the gap."], "doubts": ["Some of these results are doubtful; see the notes after them."], "thickness_at_the_crystal's_density_nm": 1.52, "r²SCAN+rVV10_phase": "Of the 42 bonds that its middle has as cut, it has broken 8, and it has made 2 new. As vectors they lie 0.76 Å from the crystal's. The coordination there is 6.8. So it has left its phase, as it was cut. Of the compound's crystals that we calculated, each turned and strained to fit, the nearest to its middle is monoclinic (P2₁/c), with the atoms a root-mean-square 0.02 Å off, and the next is non-polar orthorhombic (Pbcn), at 0.41 Å.", "energies": {"about": "The film's energy over that of its crystal and the gases, for the area of its two faces, so it's their mean. The cell takes up 4 NH3, as free molecules at 0 K.", "excess_energy_J_per_m2": {"r²SCAN+rVV10": 0.54, "r²SCAN": 0.506, "PBEsol": 0.313, "LDA": -0.018, "one-shot HSE06": 0.55, "HSE06": 0.541, "spread_as_percent_of_the_main_value": 105}, "the_compound's_usual_phase": "monoclinic (P2₁/c)", "the_film's_energy_over_that_phase's_crystal_and_the_gases_meV_per_cation": {"r²SCAN+rVV10": 187.8, "r²SCAN": 194.5, "PBEsol": 141.8, "LDA": 39.0, "one-shot HSE06": 217.9, "HSE06": 215.9}, "its_own_crystal's_part_of_that_meV_per_cation": {"r²SCAN+rVV10": 39.3, "r²SCAN": 55.3, "PBEsol": 55.8, "LDA": 43.9, "one-shot HSE06": 66.7, "HSE06": 67.1}, "coverage": "7.56 × (NH3 taken up) per nm²", "energy_of_the_change_from_the_bare_film_eV": {"for": "each (NH3 taken up)", "r²SCAN+rVV10": -1.023, "r²SCAN": -0.798, "PBEsol": -0.909, "LDA": -1.443, "one-shot HSE06": -0.629, "HSE06": -0.634, "methods_agree_on_the_sign": "yes"}}, "r²SCAN+rVV10_stress": {"about": "The film's stress beyond its crystal's, as the mean of its two faces. It's positive where a face would shrink, and x is along the cell's first axis.", "excess_stress_N_per_m": {"xx": -9.73, "yy": -3.46, "xy": -0.02}}, "r²SCAN+rVV10_polarisation": {"the_crystal's_bound_charge_by_formal_charges": "0.91 e on each face of the cell (55 μC/cm²), positive on the bottom"}, "levels_eV": {"the_top's_vacuum_over_the_bottom's": {"r²SCAN+rVV10": 0.01, "r²SCAN": 0.01, "PBEsol": 0.01, "LDA": 0.01, "HSE06": 0.01}, "about_the_edges": "Against the vacuum beside each face. The film's own edges are its last filled and first empty levels, wherever in the film they lie.", "the_film's_own_edges": {"r²SCAN+rVV10": {"top": {"ionisation_energy": 4.36, "electron_affinity": 0.48}, "bottom": {"ionisation_energy": 4.35, "electron_affinity": 0.47}, "gap": 3.89}, "one-shot HSE06": {"top": {"ionisation_energy": 5.1, "electron_affinity": 0.57}, "bottom": {"ionisation_energy": 5.09, "electron_affinity": 0.56}, "gap": 4.53}, "HSE06": {"top": {"ionisation_energy": 5.01, "electron_affinity": 0.59}, "bottom": {"ionisation_energy": 5.0, "electron_affinity": 0.58}, "gap": 4.43}}}, "r²SCAN+rVV10_structure": {"about": "Coordinations are Hoppe's effective ones, with their weighted bond lengths. An anion's charge is Bader's, with its hydrogens'. A face's anions are those down to 1.2 Å under its outer layer of cations.", "space_group_within_0.05_A": "P2_1", "its_cut_leaves_two_like_faces": false, "the_crystal": {"coordination": 6.8, "bond_A": 2.139, "bader_charge_e": 2.67, "anions": ["4 O on 3 cations at 2.11 Å, -1.33 e", "4 O on 4 cations at 2.18 Å, -1.34 e"]}, "layers_of_cations_from_the_top": {"coordination": [6.6, 6.8, 6.8, 6.8, 6.8, 6.6], "bond_A": [2.141, 2.117, 2.12, 2.12, 2.118, 2.141], "bader_charge_e": [2.6, 2.65, 2.66, 2.66, 2.65, 2.6]}, "spacings_between_them_A": [2.276, 2.834, 2.298, 2.834, 2.276], "their_changes_from_the_crystal's_percent": [-10.1, 12.0, -9.2, 12.0, -10.1], "each_face's_anions_and_any_foreign_ones_inside": {"top": ["2 NH3 on 1 cation at 2.35 Å, +0.04 e", "2 O on 2 cations at 2.04 Å, -1.29 e", "2 O on 4 cations at 2.20 Å, -1.36 e"], "bottom": ["2 NH3 on 1 cation at 2.35 Å, +0.04 e", "2 O on 2 cations at 2.04 Å, -1.29 e", "2 O on 4 cations at 2.20 Å, -1.36 e"]}, "cell_A": [[5.038, 0.0, 0.0], [-0.002, 5.249, 0.0], [0.0, 0.0, 32.2]], "fractional_positions": {"H": "0.1757 0.3125 0.7829; 0.8170 0.8083 0.7803; 0.2200 0.0339 0.7603; 0.7855 0.5316 0.7568; 0.9186 0.1792 0.7564; 0.0826 0.6857 0.7542; 0.5827 0.3146 0.2458; 0.4187 0.8209 0.2436; 0.2856 0.4683 0.2431; 0.7199 0.9665 0.2397; 0.3172 0.1914 0.2197; 0.6757 0.6878 0.2171", "N": "0.1210 0.2025 0.7586; 0.8790 0.7036 0.7558; 0.3792 0.2965 0.2442; 0.6211 0.7978 0.2414", "O": "0.3909 0.6765 0.7256; 0.6112 0.1751 0.7256; 0.0110 0.0891 0.6684; 0.9855 0.5936 0.6682; 0.5041 0.5772 0.6497; 0.4924 0.0740 0.6496; 0.0907 0.4956 0.5915; 0.9132 0.9945 0.5908; 0.4120 0.8420 0.5686; 0.5925 0.3412 0.5677; 0.9916 0.7623 0.5082; 0.0053 0.2582 0.5080; 0.5054 0.7423 0.4920; 0.4916 0.2381 0.4918; 0.0925 0.6592 0.4323; 0.9119 0.1584 0.4315; 0.4134 0.0059 0.4092; 0.5911 0.5050 0.4085; 0.9926 0.9264 0.3504; 0.0042 0.4232 0.3503; 0.4857 0.4069 0.3318; 0.5112 0.9115 0.3316; 0.1114 0.8253 0.2744; 0.8912 0.3240 0.2744", "Zr": "0.3095 0.3415 0.6951; 0.7943 0.3279 0.6236; 0.2903 0.5063 0.5357; 0.7903 0.4942 0.4643; 0.2945 0.6725 0.3764; 0.8096 0.6589 0.3049", "Hf": "0.6910 0.8419 0.6937; 0.2048 0.8275 0.6238; 0.7078 0.0066 0.5356; 0.2078 0.9939 0.4644; 0.7049 0.1729 0.3762; 0.1911 0.1586 0.3063"}}, "notes_on_the_results": {"doubts": ["The first empty level of the film lies so near the vacuum's that it may be a state of the vacuum.", "This film has left the phase that it was cut from, so its values are those of the lowest form that was found, and its energy for each area isn't that phase's surface energy. ", "The bare film leaves this phase, so the energy of the change from it includes that, and is only rough. "]}, "run_times": ["a crystal's r²SCAN+rVV10 relaxation in VASP, with steps from PET-MAD, 6 runs (12 to 24 atoms): 219 to 776 s each on 16 vCPUs (AMD EPYC, Intel Xeon).", "a search of the faces with the learned potential PET-MAD, 5 runs (36 to 52 atoms): 232 to 856 s each on 16 vCPUs (AMD EPYC, Intel Xeon).", "a film's r²SCAN+rVV10 relaxation in VASP, with steps from PET-MAD, 19 runs (36 to 52 atoms): 405 to 4,136 s each on 16 vCPUs (AMD EPYC, Intel Xeon).", "relaxations with the learned potential PET-MAD, 4 runs (36 to 52 atoms): 45 to 91 s each on 8 vCPUs (AMD EPYC, Intel Xeon).", "a film's single points in VASP, in r²SCAN+rVV10, r²SCAN, PBEsol and the LDA, with Bader's charges by critic2, 2 runs (36 to 52 atoms): 469 to 900 s each on 16 vCPUs (AMD EPYC, Intel Xeon).", "a film's one-shot HSE06 single point in VASP, after one in r²SCAN+rVV10, 2 runs (36 to 52 atoms): 390 to 478 s each on 16 vCPUs (Intel Xeon).", "a film's HSE06 single point in VASP, after one in r²SCAN+rVV10, 2 runs (36 to 52 atoms): 2,094 to 2,228 s each on 32 vCPUs (AMD EPYC).", "a crystal's single points in VASP, in r²SCAN+rVV10, r²SCAN, PBEsol and the LDA, with Bader's charges by critic2 (12 atoms): 192 s on 8 vCPUs (AMD EPYC).", "a crystal's one-shot HSE06 single point in VASP, after one in r²SCAN+rVV10, 3 runs (12 atoms): 125 to 210 s each on 8 vCPUs (AMD EPYC).", "a crystal's HSE06 single point in VASP, after one in r²SCAN+rVV10 (12 atoms): 576 s on 16 vCPUs (Intel Xeon).", "a crystal's single points in VASP, in r²SCAN+rVV10, r²SCAN, PBEsol and the LDA, with Bader's charges by critic2, 2 runs (12 atoms): 215 to 322 s each on 16 vCPUs (AMD EPYC).", "a crystal's HSE06 single point in VASP, after one in r²SCAN+rVV10, 2 runs (12 atoms): 929 to 1,308 s each on 32 vCPUs (AMD EPYC).", "a molecule's r²SCAN+rVV10 relaxation in VASP, and its single points in the other functionals (4 atoms): 344 s on 16 vCPUs (Intel Xeon)."]}